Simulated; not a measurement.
{"formula": "HgPdF4", "space_group": "P2_1/c", "property": "magnetic ordering temperature, exchange couplings and magnons", "method": {"name": "r²SCAN fit to collinear orders' energies, with a classical Monte Carlo", "program": "The DFT code and UppASD 6.0.2", "known_error": "On insulators in our tests, it came within a quarter of the measured ordering temperature for 8 of 17, and was mostly too high."}, "notes": ["These values belong to the calculated collinear order, which may well not be the real one, and another order would have others.", "The couplings are from the energies of collinear orders, with the relaxed crystal held. 18 runs were made, in cells of up to 24 atoms. The k-meshes have 27 to 54 points.", "The magnons are from linear spin-wave theory without anisotropy.", "The Curie–Weiss temperature is much rougher than an ordering temperature, and can have the wrong sign where couplings compete.", "A coupling's neighbours are the number of such pairs that an atom of its first site has, on average.", "With the same couplings, quantum spins S would have mean-field and Curie–Weiss temperatures (S + 1)/S times as large as these classical ones.", "The values leave out spin–orbit coupling.", "The remaining notes are on the crystal's structure and ground state.", "With spin–orbit coupling a gap in r²SCAN is usually too narrow, so it needn't be nearer the real one than the gap without.", "r²SCAN can choose the wrong magnetic order, or give one to a crystal that really has none."], "caution": "Some of these results are doubtful; see the notes after them.", "values": {"neel_temperature_K": 116, "mean_field_temperature_K": 218, "curie_weiss_temperature_K": -229, "model_keeps_the_order": true, "magnon_bandwidth_meV": 56, "fastest_magnon_speed_km_per_s": 24, "slowest_magnon_speed_km_per_s": 5.5, "mean_spins_with_what_they_induce_μB": {"Pd": 2.0}, "chief_couplings": [{"pair": "Pd–Pd", "distance_Å": 3.9, "neighbours": 4, "spins": "opposed", "J_meV": -14.3}, {"pair": "Pd–Pd", "distance_Å": 5.46, "neighbours": 2, "spins": "parallel", "J_meV": -0.4}, {"pair": "Pd–Pd", "distance_Å": 5.58, "neighbours": 2, "spins": "parallel", "J_meV": -0.33}, {"pair": "Pd–Pd", "distance_Å": 6.66, "neighbours": 4, "spins": "opposed", "J_meV": -0.19}]}, "structure": {"cell": {"a": 5.493, "b": 5.458, "c": 5.58, "beta": 92.07}, "sites": [["Hg", "2a", 0, 0, 0], ["Pd", "2d", 0.5, 0, 0.5], ["F", "4e", 0.1673, 0.1689, 0.3652], ["F", "4e", 0.3429, 0.6891, 0.3009]], "relaxed_in": "r²SCAN", "starting_structure": "a calculated one from the Materials Project"}, "ground_state": {"method": "r²SCAN", "program": "dft", "energy_above_hull_meV_per_atom": 14, "magnetic_order": "antiferromagnetic"}, "notes_on_the_results": {"notes": ["They are fitted to E = −Σ J e·e over pairs of unit vectors, so a positive J favours parallel spins. There are 7 couplings, out to 7.7 Å, which take in those of longer bonds. Of the couplings, 3 are too small to tell from none, and taken as none. The fit has no separate term for 2 bonds within that reach, the shortest at 6.82 Å, so their couplings are either missing or taken in by others. The fit misses the energies by 0.28 meV per spin, where those energies span 58 meV per spin.", "All of one atom's couplings add up to: Pd +56.3 meV. In such a sum each counts as positive where it favours this order. In the model, parallel spins lie 58 meV per spin above this order, with the structure held.", "In the model this order is stable against every small turn, so no spiral, canting or other order lies lower.", "In one direction its order has next to no stiffness, since its layers or chains are hardly coupled or since couplings cancel, and a lone layer or chain of such spins never quite orders. So the Monte Carlo's figure is only an estimate: the temperature at which the order spreads across the finite sample that was simulated, or across one of its layers. Whether and where the real crystal orders would depend on its anisotropy and on quantum fluctuations, which are left out.", "The remaining notes are on the crystal's structure and ground state.", "Without a U, the gap in r²SCAN of a compound with moments on an open d shell can be several times too narrow."]}, "run_times": {"this_property": ["r²SCAN single point, 6 runs (spin-polarised): from 16 s (12 atoms, 54 k-points) to 35 s (24 atoms, 30 k-points) on 4 vCPUs (Intel Xeon), summing to 2.6 min.", "r²SCAN single point, 12 runs (24 atoms, spin-polarised): from 8 s (3×3×3 k-mesh) to 24 s (36 k-points) on 16 vCPUs (Intel Xeon), summing to 2.6 min.", "UppASD, classical Heisenberg Monte Carlo temperature scan with the model's ground state and spin waves (2 spins and 12 couplings per cell, supercells of some thousands of spins): 24 s on 16 vCPUs (AMD EPYC).", "Together these used 58 vCPU-minutes."]}}